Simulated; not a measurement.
{"formula": "RbPb2YCl8", "space_group": "P2/m", "property": "electric field gradients and quadrupole couplings", "method": {"name": "r²SCAN+rVV10", "program": "dft", "known_error": "In our tests on 74 crystals, 83 quadrupole couplings of various elements lay typically 10% from the measured ones, and within 25% four times in five, though small ones can be far off."}, "notes": ["The gradients are for atoms at rest. Vzz is the tensor's principal value of largest size. A coupling is the size of eQVzz/h, for the isotope's tabulated quadrupole moment Q (Stone, IAEA, INDC(NDS)-0833, 2021). A site's number counts its element's sites in the structure's order.", "Spin–orbit coupling is left out, which can move the gradients at and beside Pb. In our tests it moved some heavy elements' by next to nothing, and Bi's in Bi₂Se₃ by over half.", "We haven't compared a gradient at Pb with measurement, so the known error doesn't cover it.", "The remaining notes are on the crystal's structure and ground state.", "The gap of a halide in r²SCAN+rVV10 is typically 25 to 35% too narrow, by our tests.", "With spin–orbit coupling a gap in r²SCAN+rVV10 is usually too narrow, so it needn't be nearer the real one than the gap without."], "caution": "Some of these results are doubtful; see the notes after them.", "structure": {"cell": {"a": 6.482, "b": 8.889, "c": 6.628, "beta": 90.58}, "sites": [["Rb", "1a", 0, 0, 0], ["Pb", "2l", 0.5, 0.2502, 0.5], ["Y", "1b", 0, 0.5, 0], ["Cl", "2m", 0.2585, 0, 0.6047], ["Cl", "2n", 0.229, 0.5, 0.6669], ["Cl", "4o", 0.2475, 0.2892, 0.1425]], "relaxed_in": "r²SCAN+rVV10", "starting_structure": "a calculated one from the Alexandria database"}, "values": {"sites": {"Rb": {"Vzz_1e21_V_per_m2": 2.91, "asymmetry": 0.18, "isotope": "87Rb", "quadrupole_coupling_size_MHz": 9.4, "highest_NQR_line_MHz": 4.73}, "Pb": {"Vzz_1e21_V_per_m2": 10.2, "asymmetry": 0.99}, "Y": {"Vzz_1e21_V_per_m2": 2.18, "asymmetry": 0.59}, "Cl1": {"Vzz_1e21_V_per_m2": 6.83, "asymmetry": 0.61, "Vzz_axis": "along b", "isotope": "35Cl", "quadrupole_coupling_size_MHz": 13.5, "highest_NQR_line_MHz": 7.14}, "Cl2": {"Vzz_1e21_V_per_m2": -6.72, "asymmetry": 0.59, "Vzz_axis": "at 78° to its shortest bond (to Y)", "isotope": "35Cl", "quadrupole_coupling_size_MHz": 13.3, "highest_NQR_line_MHz": 7.01}, "Cl3": {"Vzz_1e21_V_per_m2": 6.79, "asymmetry": 0.42, "Vzz_axis": "at 25° to its shortest bond (to Y)", "isotope": "35Cl", "quadrupole_coupling_size_MHz": 13.4, "highest_NQR_line_MHz": 6.91}}}, "ground_state": {"method": "r²SCAN+rVV10", "program": "dft", "energy_above_hull_meV_per_atom": 81, "magnetic_order": "none"}, "notes_on_the_results": {"notes": ["By Löwdin's projections, Cl1's p orbital along the axis of Vzz holds 1.75 electrons, and the two across it 1.89 each on average; Cl2's p orbital along the axis of Vzz holds 1.91 electrons, and the two across it 1.79 each on average; Cl3's p orbital along the axis of Vzz holds 1.75 electrons, and the two across it 1.89 each on average. These counts move charge from anions to cations, so they compare only between sites with like neighbours, and to about 0.03 electron. In our tests an imbalance of under 0.2 electron followed the gradient poorly.", "Where the asymmetry is near 1, Vzz's sign and axis say little."]}, "run_times": {"this_property": ["r²SCAN+rVV10 single point with electric field gradients (12 atoms, 96 k-points): 11 s on 16 vCPUs (Intel Xeon).", "r²SCAN+rVV10 single point (12 atoms, 96 k-points): 6 s on 16 vCPUs (AMD EPYC).", "Together these used 4.5 vCPU-minutes."]}}